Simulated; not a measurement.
{"formula": "ZrW2O8", "space_group": "P2_13", "property": "point defect", "of": {"defect": "Zr on W's site", "site_is_one_of": [["W", "4a", 0.5914, 0.5914, 0.5914], ["W", "4a", 0.8497, 0.8497, 0.8497]]}, "method": {"name": "HSE06 supercell at one k-point, with the atoms held where r²SCAN left them after a search in PBEsol, and corrected for its size", "program": "VASP 6.6.1, with our DFT code for the band gap and the permittivities, and pydefect 0.10.1 for the correction"}, "notes": ["The remaining notes are on the crystal's structure and ground state.", "In a wide-gap oxide of Ti, V, Nb, Ta, Mo or W, the gap in r²SCAN is typically 0 to 15% below the measured edge of absorption, by our tests."], "caution": "Some of these results are doubtful; see the notes after them.", "values": {"stable_charges": null, "transition_levels": null}, "structure": {"cell": {"a": 9.21}, "sites": [["Zr", "4a", 0.2516, 0.2516, 0.2516], ["W", "4a", 0.5914, 0.5914, 0.5914], ["W", "4a", 0.8497, 0.8497, 0.8497], ["O", "4a", 0.484, 0.484, 0.484], ["O", "4a", 0.7409, 0.7409, 0.7409], ["O", "12b", 0.036, 0.8064, 0.8166], ["O", "12b", 0.0442, 0.3036, 0.188]], "relaxed_in": "r²SCAN", "starting_structure": "a measured one from the Crystallography Open Database"}, "ground_state": {"method": "r²SCAN", "program": "our DFT code", "energy_above_hull_meV_per_atom": 47, "magnetic_order": "none"}, "notes_on_the_results": {"notes": ["Charges from +4 to −2 were calculated, in a supercell of 88 atoms whose images lie 13.0 Å apart. There, at one mean-value k-point, away from Γ, VASP relaxed 29 defect structures with PBEsol, and then, with r²SCAN, the best at each charge that the defect held. A relaxation stops, often at its first step in the second functional, once it is predicted to gain under 4 meV more in the first or 8 meV in the second, and that gain is counted. One that runs out of steps may have up to 50 meV left. The size correction (after Kumagai and Oba) uses a static permittivity of 11.5.", "VASP then ran HSE06 on six of the defect's structures and on the perfect cell, with the atoms held. Those are the states that were stable in r²SCAN or might become so, with any other spin that lay lowest in PBEsol but that neither of the two could hold, and the hybrid hasn't tested any other charge. The valence-band top is the perfect cell's highest level, moved by r²SCAN's step from its k-point to the true top, and the gap of 5.2 eV is HSE06's by our DFT code. These values leave out spin–orbit coupling, which narrows the ground state's gap by 0.04 eV.", "Its levels in HSE06 aren't settled, since not every run finished soundly.", "Counting from the valence-band top, the study from r²SCAN's energies, in the same gap, has (+3/+1) at 0.18 eV; (+1/−2) at 2.18 eV. Not all of that study's levels are settled.", "These further numbers aren't settled. By HSE06's own states, at +1, 0, −1 and −2, (+1/−2) lies 2.17 eV above the valence-band top.", "The remaining notes are on the crystal's structure and ground state.", "Another structure of this formula, one built by analogy with a form of ZrMo₂O₈, in space group C2/m, lies 5 meV per atom below the crystal."], "on_the_method": {"known_error": "This sort of defect wasn't checked systematically, but donors' levels deeper than 0.1 eV were 0.3 eV from measured ones on average, and anion vacancies' 0.5 eV."}}, "run_times": {"this_property": ["Our DFT code, HSE06 single point with band energies (44 atoms, 2×2×2 k-mesh, bands at 1 k-point): 3.4 min on 16 vCPUs (AMD EPYC).", "Our DFT code, r²SCAN single point with band energies (44 atoms, 32 k-points, bands at 4 k-points): 14 s on 16 vCPUs (AMD EPYC).", "Our DFT code, r²SCAN DFPT Γ-point phonons, permittivity and Born charges with their ground state (44 atoms, 3×3×3 k-mesh, further k-points of its own for the field's response): 4.0 min on 16 vCPUs (AMD EPYC).", "pydefect, finite-size charge corrections, 34 runs: 2 to 4 s each on 4 vCPUs, summing to 78 s.", "Its runs, timed or not, include those on the perfect crystal, and the semilocal search for the defect's structures."]}}